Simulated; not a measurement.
{"formula": "AgMgGaSe3", "space_group": "Cm", "property": "Seebeck coefficient against doping and temperature", "of": {"carriers": "holes"}, "method": {"name": "Boltzmann equation at a constant relaxation time, on r²SCAN's bands with spin–orbit coupling and without rVV10", "program": "The DFT code and BoltzTraP2 26.3.1", "known_error": "In our tests on 18 doped crystals with gaps under 1 eV in r²SCAN, it missed 76 measured coefficients by 24 μV/K in the median, and nine in ten by under 100."}, "notes": ["BoltzTraP2 interpolated the bands from 439 k-points that symmetry leaves distinct, and misses further points near the edges by about 1 meV.", "Each mass is that of one parabolic band with as many holes and the same conductivity or Seebeck coefficient. Those are of the holes alone, and count the undoped crystal's own among them.", "While one sign of carrier conducts, the coefficient depends on how the relaxation time changes with energy, and not on its length. The second set of values has scattering in proportion to the density of states, which in doped crystals missed measurements by more, nearly always falling short, and sometimes had the wrong sign.", "The highest power factor is sought among the dopings of 10¹⁷ to 10²¹ per cm³ that give the coefficient the carriers' own sign, and leave the Fermi level within 0.5 eV of the gap.", "Doping only moves the Fermi level in the static crystal's bands, which is crude at 10²¹ per cm³. Phonon drag and polarons are left out, and whether the crystal can be so doped or so heated isn't calculated.", "The remaining notes are on the crystal's structure and ground state.", "r²SCAN+rVV10 puts Cu's and Ag's filled d levels too high, so such a compound's gap is typically 0.6 to 1.1 eV too narrow, and can close."], "caution": "Some of these results are doubtful; see the notes after them.", "structure": {"cell": {"a": 13.7, "b": 4.051, "c": 6.013, "beta": 115.65}, "sites": [["Ag", "2a", 0, 0, 0], ["Mg", "2a", 0.3271, 0, 0.3167], ["Ga", "2a", 0.6588, 0, 0.6695], ["Se", "2a", 0.1665, 0, 0.4377], ["Se", "2a", 0.4977, 0, 0.7179], ["Se", "2a", 0.8182, 0, 0.0538]], "relaxed_in": "r²SCAN+rVV10", "starting_structure": "a calculated one, made by putting other elements into a structure from the Materials Project or the Crystallography Open Database and relaxing it with the learned potential PET-OMat"}, "values": {"net_doping_per_cm3": [1e+18, 1e+19, 1e+20, 1e+21], "seebeck_coefficient_microvolt_per_K": {"300 K": [581, 383, 192, 43], "600 K": [651, 456, 259, 79], "900 K": [202, 483, 295, 104]}, "seebeck_coefficient_with_scattering_by_density_of_states_microvolt_per_K": {"300 K": [532, 336, 156, 20], "600 K": [529, 418, 226, 63], "900 K": [-451, 225, 266, 94]}, "seebeck_coefficient_by_axis_microvolt_per_K": {"best conducting": {"300 K": [582, 385, 194, 46], "600 K": [656, 459, 262, 83], "900 K": [376, 491, 299, 108]}, "second": {"300 K": [575, 378, 185, 10], "600 K": [624, 433, 234, 28], "900 K": [-201, 422, 257, 46]}, "third": {"300 K": [554, 356, 165, 16], "600 K": [593, 421, 225, 32], "900 K": [-419, 345, 255, 59]}}, "conductivity_over_relaxation_time_1e18_per_ohm_m_s": {"300 K": [0.035, 0.35, 3.5, 29], "600 K": [0.032, 0.32, 3.2, 27], "900 K": [0.054, 0.29, 2.9, 24]}, "conductivity_over_relaxation_time_by_axis_1e18_per_ohm_m_s": {"best conducting": {"300 K": [0.09, 0.9, 9.1, 78], "600 K": [0.086, 0.86, 8.5, 73], "900 K": [0.12, 0.79, 7.8, 68]}, "second": {"300 K": [0.01, 0.1, 1.0, 6.4], "600 K": [0.0089, 0.089, 0.86, 5.2], "900 K": [0.026, 0.072, 0.67, 4.2]}, "third": {"300 K": [0.0031, 0.03, 0.28, 1.5], "600 K": [0.0023, 0.022, 0.21, 1.2], "900 K": [0.017, 0.019, 0.16, 1.0]}}, "undoped_seebeck_coefficient_microvolt_per_K": {"600 K": -404, "900 K": -271}, "undoped_seebeck_coefficient_with_scattering_by_density_of_states_microvolt_per_K": {"600 K": -627, "900 K": -412}, "undoped_seebeck_coefficient_by_axis_microvolt_per_K": {"best conducting": {"600 K": -209, "900 K": -133}, "second": {"600 K": -599, "900 K": -424}, "third": {"600 K": -655, "900 K": -454}}, "undoped_conductivity_over_relaxation_time_1e18_per_ohm_m_s": {"600 K": 0.0033, "900 K": 0.069}, "undoped_conductivity_over_relaxation_time_by_axis_1e18_per_ohm_m_s": {"best conducting": {"600 K": 0.0053, "900 K": 0.11}, "second": {"600 K": 0.0026, "900 K": 0.053}, "third": {"600 K": 0.0021, "900 K": 0.041}}, "undoped_carriers_of_each_sign_per_cm3": {"600 K": 1.8e+16, "900 K": 4.1e+17}, "fermi_level_below_the_valence_band_top_eV": {"300 K": [-0.11, -0.05, 0.02, 0.18], "600 K": [-0.27, -0.15, -0.03, 0.17], "900 K": [-0.44, -0.28, -0.09, 0.16]}, "conductivity_mass_in_electron_masses": {"300 K": [0.82, 0.82, 0.81, 0.98], "600 K": [0.87, 0.87, 0.88, 1.1], "900 K": [0.96, 0.96, 0.98, 1.2]}, "seebeck_mass_in_electron_masses": {"300 K": [2.0, 2.0, 1.9, 1.4], "600 K": [1.7, 1.7, 1.7, 1.4], "900 K": [1.5, 1.5, 1.5, 1.3]}, "highest_power_factor_over_relaxation_time_1e10_W_per_m_K2_s": {"300 K": 13, "600 K": 26, "900 K": 35}, "doping_at_that_power_factor_per_cm3": {"300 K": 2e+20, "600 K": 3e+20, "900 K": 4e+20}, "seebeck_coefficient_at_that_power_factor_microvolt_per_K": {"300 K": 153, "600 K": 170, "900 K": 178}, "gap_of_these_bands_eV": 0.77}, "ground_state": {"method": "r²SCAN+rVV10", "program": "dft", "energy_above_hull_meV_per_atom": 37, "magnetic_order": "none"}, "notes_on_the_results": {"notes": ["The undoped crystal's own electrons and holes change the coefficient by 10 μV/K or more up to 10¹⁹ per cm³ at 900 K, and the second set's often at heavier doping and lower temperature too. Those values hang on the gap, and on giving electrons and holes the same relaxation time. r²SCAN usually makes a gap too narrow. HSE06 gives these bands a gap of 1.30 eV.", "The bands have a gap of 0.77 eV, against a gap of 0.77 eV without spin–orbit coupling.", "Within 0.3 eV of their top, the valence bands have maxima at the zone-boundary point k = (1, 0, 0) (one valley). Here k is in the reciprocal axes of the conventional cell. Valleys with a barrier of under 15 meV between them count as one.", "The undoped values hang on the gap, and the coefficient above all on the assumption that electrons and holes have the same relaxation time. At 600 K they hold only for a perfect crystal, since a real one's defects can outnumber so few carriers. At 300 K the gap is too wide for the sums to give them.", "The values without an axis are for grains of all orientations side by side. In so low a symmetry the axes are the conductivity's principal ones, which are found anew at each doping and temperature. It can conduct under 5% as well along the third as it does at best, so the coefficient there is of little use, and a few carriers of the other sign can set it."]}, "run_times": {"this_property": ["r²SCAN single point, 2 runs (6 atoms): 11 s (64 k-points) and 38 s (243 k-points) on 4 vCPUs (Intel Xeon).", "r²SCAN single point with band energies, 2 runs (6 atoms, 144 k-points): 10 s (bands at 10 k-points) and 66 s (bands at 283 k-points) on 4 vCPUs.", "r²SCAN+SOC single point with band energies, 4 runs (6 atoms, 135 k-points): from 22 s (bands at 39 k-points) to 52 s (bands at 229 k-points) on 16 vCPUs (AMD EPYC), summing to 2.4 min.", "BoltzTraP2, band interpolation and Boltzmann transport (6 atoms, 8 bands, 439 irreducible k-points): 34 s on 4 vCPUs (AMD EPYC).", "BoltzTraP2, band interpolation and search for valleys (6 atoms, 8 bands, 439 irreducible k-points): 29 s on 4 vCPUs (AMD EPYC).", "Together these used 51 vCPU-minutes."]}}